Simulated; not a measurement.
{"formula": "BiRuO4", "space_group": "C2/c", "property": "magnetocrystalline anisotropy and orbital moments", "method": {"name": "r²SCAN with spin–orbit coupling, in the projected form, by second variation, without the spins' canting", "program": "dft", "known_error": "On insulators with first-row d³ or high-spin d⁵ ions in our tests, it missed the measured anisotropy by up to 0.35 meV per magnetic atom. On eight of those in the DFT code, second variation missed by up to 0.13 meV, which was half of that crystal's measured value, and gave the wrong sign for one with a tiny anisotropy. r²SCAN has no unique form for spins that can tilt. On 60 random magnets with small cells, in the DFT code but with older PAW data and coarser k-meshes, the spin–orbit part in its multicollinear form, which we trust less, differed from the projected form's by a median of 21%, and had the other sign for 6."}, "notes": ["In the calculated order, spins are opposed in all of the Ru–Ru pairs at 3.62 Å and in none at 4.84 Å. The real crystal's pattern can be another.", "With so heavy an element, second variation can be a third off a self-consistent result.", "With 4d and 5d ions we have set three insulators against measurements, whose sizes are uncertain by a factor of two or three. For SrRu₂O₆ and NaOsO₃ r²SCAN gave the measured easy axis, but a smaller size, by up to about five times, or fifteen with canting left out. For (NH₄)₂ReF₆, with rubidium standing in for its ammonium, it gave about twice the size that a powder's susceptibility suggests, and the other sign.", "The anisotropy is for 0 K, and includes the dipolar energy. We haven't tested the orbital moments against measurements.", "An element's sites are numbered as they come in the structure.", "The remaining notes are on the crystal's structure and ground state.", "The magnetic orders were compared without spin–orbit coupling, which is strong on Ru, and can change which is lowest.", "r²SCAN can choose the wrong magnetic order, or give one to a crystal that really has none."], "caution": "The crystal's structure or ground state is in some doubt; see the notes after the results.", "structure": {"cell": {"a": 11.837, "b": 4.838, "c": 5.386, "beta": 105.18}, "sites": [["Bi", "4e", 0, 0.2546, 0.25], ["Ru", "4c", 0.25, 0.25, 0], ["O", "8f", 0.0964, 0.4055, 0.9605], ["O", "8f", 0.1914, 0.0446, 0.6802]], "relaxed_in": "r²SCAN", "starting_structure": "a calculated one from the Open Quantum Materials Database"}, "values": {"anisotropy_constant_MJ_per_m3": 0.85, "anisotropy_energy_meV_per_magnetic_atom": 0.4, "easy_axis": "[1 0 0.87]", "hard_axis": "b", "direction_is_clear_of_the_known_error": true, "orbital_moments_μB": {"spins along [1 0 0.87]": {"Ru": -0.013, "O1": -0.003}, "spins along [−0.07 0 1]": {"Ru": -0.017, "O1": 0.004}}}, "ground_state": {"method": "r²SCAN", "program": "dft", "energy_above_hull_meV_per_atom": 0, "magnetic_order": "antiferromagnetic"}, "notes_on_the_results": {"notes": ["Spin–orbit coupling is added to the collinear state by second variation. In r²SCAN the spin moments within atomic spheres are Ru ±1.35, O1 ±0.10 μB. Without spin–orbit coupling, and on a rough k-mesh, the gap is about 0.5 eV.", "The easiest direction is [1 0 0.87]. Spins along [−0.07 0 1] cost 0.397 meV per magnetic atom more, and along b, the hardest, 0.702. The barrier between the first two is K = 0.85 MJ/m³, to within about 0.02 from the k-points and their smearing.", "In meV per magnetic atom, the energy along [−0.07 0 1] less that along [1 0 0.87] is made of +0.382 from spin–orbit coupling in second variation and +0.015 from the dipolar fields between the atoms (without a sample's shape). Half the change in each element's spin–orbit energy is Bi +0.287, Ru +0.084, O +0.012. That splits what two elements cause together equally between them, and would add up to the first part if second order were exact.", "Orbital moments are means over a site's atoms, projected on orthogonalised (Löwdin) atomic orbitals, in second variation, and positive where parallel to the atom's spin.", "The dipolar part is summed over the spin density of the run without spin–orbit coupling. It leaves out each atom's field on itself, taking an atom to be all the points that lie nearest to it.", "In its projected form, r²SCAN sees the spin density only along the direction that is being tested, so a tilt of the spins away from that direction has no exchange field. Symmetry lets the spins cant when they lie along some of these directions. The projected form leaves out the energy of that canting, which can exceed the whole anisotropy, and reverse its sign. Second variation in the multicollinear form, which includes canting but can also give an ion a false anisotropy, above all one of spin ½, would make the whole energy along [−0.07 0 1] less that along [1 0 0.87] +0.41 meV per magnetic atom, in place of +0.40.", "The finest k-mesh has 1,080 points, with a smearing of 0.05 eV. The directions are compared by their free energies at that smearing. The PAW data and the cutoff, of 594 eV, are the defaults of the DFT code.", "The remaining notes are on the crystal's structure and ground state.", "Without a U, the gap in r²SCAN of a compound with moments on an open d shell can be several times too narrow."]}, "run_times": {"this_property": ["r²SCAN single point (12 atoms, 135 k-points, spin-polarised): 67 s on 4 vCPUs (Intel Xeon).", "NumPy and SciPy, dipolar sum over the spin density: 15 s on 4 vCPUs (Intel Xeon).", "r²SCAN single point with force-theorem magnetic anisotropy, continued from the converged state, 2 runs (12 atoms, 135 k-points, 1,080-point k-mesh for the non-self-consistent bands, spin-polarised): 18 to 19 min each on 4 vCPUs (Intel Xeon).", "Together these used 2.5 vCPU-hours."]}}